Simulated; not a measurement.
{"formula": "W2Co3P", "space_group": "P6_3/mmc", "property": "Bader charges", "method": {"name": "r²SCAN, with Bader's analysis of the density", "program": "our DFT code", "known_error": "In our tests on over 100 crystals, our DFT code's and VASP's mean charges of an element differed by 0.01 e in the median, and by about 0.3 e at most, in perchlorates, where our DFT code's match a calculation with all the electrons."}, "notes": ["A Bader charge is not an oxidation state: in a salt it's usually smaller, and in an alloy it also counts how the atoms share the space.", "Our own script averages the atoms' charges, and gives any maximum of the density on a bond between two like atoms of a non-metal or metalloid to those atoms.", "Electrons between the atoms, as in an electride, count as an atom's unless the density has a maximum there.", "The values leave out spin–orbit coupling.", "The remaining notes are on the crystal's structure and ground state.", "r²SCAN puts the magnetic metals Cr, Fe and Co too low in energy beside many of their compounds, so one that has been made can seem unstable, most of all where that element is among its competing phases."], "structure": {"cell": {"a": 4.708, "c": 7.249}, "sites": [["W", "4f", "1/3", "2/3", 0.0654], ["Co", "6h", 0.8317, 0.6634, 0.25], ["P", "2a", 0, 0, 0]], "relaxed_in": "r²SCAN", "starting_structure": "a calculated one from the Materials Project"}, "values": {"mean_charges_e": {"W": 0.67, "Co": -0.22, "P": -0.68}, "mean_basin_volumes_Å3": {"W": 13.7, "Co": 9.9, "P": 12.4}}, "ground_state": {"method": "r²SCAN", "program": "our DFT code", "energy_above_hull_meV_per_atom": 68, "magnetic_order": "none"}, "run_times": {"this_property": ["Our DFT code, r²SCAN single point with Bader charges (12 atoms, 847 k-points): 33 s on 4 vCPUs (AMD EPYC)."]}}